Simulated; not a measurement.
{"formula": "ScSb3S6", "space_group": "P2_1/m", "property": "relaxed structure and formation energy", "method": {"name": "r²SCAN+rVV10", "program": "dft", "known_error": "On crystals of molecules or chains in our tests, it missed measured formation enthalpies by 0.07 eV per atom and volumes by 3% on average. Its competing phases and elements may have used any of our builds. Put on one zero, their energies agreed within 0.13 meV per atom in nine of ten, but about one magnetic run in fifty ended in another state."}, "notes": ["A learned potential took the relaxation's first steps, and DFT finished it. No distortion of lower symmetry was looked for, except any that an order of spins or orbitals brings, so the crystal may be unstable against one.", "The values with spin–orbit coupling rest on a further run, with no atom moved. All the others leave it out.", "The hull is built from a list of measured and predicted phases of these elements, in the same method. Most of those were relaxed by a learned potential and then loosely by DFT, which in a few left the potential's cell as it was.", "In our tests the cohesive energies of 22 transition metals missed by 0.4 eV per atom on average, and a compound carries its elements' errors in proportion.", "A label such as Sb1 counts that element's sites, in the structure's order.", "The formation energy is relative to hcp Sc (ferromagnetic in r²SCAN+rVV10, unlike the real metal; the moments lower that metal by about 40 meV per Sc atom), rhombohedral Sb and orthorhombic S₈.", "Our list of phases has no other structure of this formula, so none was compared.", "Without spin–orbit coupling, a narrow gap in r²SCAN+rVV10 of a compound of Sb, Te, Hg or Tl can be too wide as well as too narrow."], "structure": {"cell": {"a": 10.998, "b": 3.721, "c": 11.532, "beta": 97.74}, "sites": [["Sc", "2e", 0.1814, 0.25, 0.0227], ["Sb", "2e", 0.3367, 0.25, 0.4043], ["Sb", "2e", 0.5734, 0.25, 0.1648], ["Sb", "2e", 0.9869, 0.25, 0.7122], ["S", "2e", 0.1138, 0.25, 0.4342], ["S", "2e", 0.2728, 0.25, 0.7954], ["S", "2e", 0.6306, 0.25, 0.4496], ["S", "2e", 0.6298, 0.25, 0.9667], ["S", "2e", 0.7981, 0.25, 0.8036], ["S", "2e", 0.9544, 0.25, 0.1003]], "relaxed_in": "r²SCAN+rVV10", "before_relaxation": {"source": "a calculated one from the Alexandria database", "space_group": "P2_1/m", "cell": {"a": 11.245, "b": 3.764, "c": 11.808, "beta": 100.53}, "sites": [["Sc", "2e", 0.1816, 0.25, 0.0262], ["Sb", "2e", 0.336, 0.25, 0.4095], ["Sb", "2e", 0.5851, 0.25, 0.1568], ["Sb", "2e", 0.9803, 0.25, 0.7199], ["S", "2e", 0.1152, 0.25, 0.4309], ["S", "2e", 0.2605, 0.25, 0.8052], ["S", "2e", 0.6241, 0.25, 0.4444], ["S", "2e", 0.6291, 0.25, 0.959], ["S", "2e", 0.7926, 0.25, 0.8031], ["S", "2e", 0.9587, 0.25, 0.0956]]}}, "values": {"formation_energy_eV_per_atom": -0.743, "energy_above_hull_meV_per_atom": 50, "cohesive_energy_eV_per_atom": 3.85, "band_gap_eV": 0.96, "gap_is_direct": true, "least_direct_gap_eV": 0.96, "density_g_per_cm3": 4.28, "volume_Å3_per_atom": 23.38, "magnetic_order": "none", "formation_energy_with_spin_orbit_eV_per_atom": -0.736, "band_gap_with_spin_orbit_eV": 0.94, "least_direct_gap_with_spin_orbit_eV": 0.94, "dimensions_of_bonding": 1, "is_polar": false, "nearest_neighbours_Å": {"Sb–S": 2.45, "Sc–S": 2.67}, "neighbours": {"Sc": "8 S at 2.67 to 2.93 Å", "Sb1": "6 S (3 at 2.50 to 2.52 and 3 at 3.20 to 3.23 Å) [SbS₃ trigonal pyramid]", "Sb2": "6 S (3 at 2.45 to 2.51 and 3 at 3.14 to 3.26 Å) [SbS₃ trigonal pyramid]", "Sb3": "6 S at 2.45 to 3.16 Å [1 more S at 3.66 Å]", "S1": "3 Sb (1 at 2.52 and 2 at 2.65 Å)", "S2": "3 Sb (2 at 2.51 and 1 at 3.16 Å, the nearest two 95° apart) and 1 Sc at 2.93 Å", "S3": "4 Sb (2 at 2.50, 1 at 3.20 and 1 at 3.26 Å, the nearest two 96° apart)", "S4": "3 Sb (1 at 2.45 and 2 at 3.14 Å), 2 Sc at 2.78 Å and 1 S at 2.81 Å", "S5": "3 Sb (1 at 2.45 and 2 at 3.23 Å), 2 Sc at 2.72 Å and 1 S at 2.81 Å", "S6": "3 Sc (2 at 2.67 and 1 at 2.76 Å) and 2 Sb at 2.86 Å"}, "shortest_distances_of_other_pairs_Å": {"Sc–Sc": 3.72, "Sb–Sb": 3.72, "Sc–Sb": 3.92}, "lowest_mixture_of_other_formulas": [{"formula": "Sb2S3", "space_group": "Pnma", "share_of_atoms": 0.75, "formation_energy_eV_per_atom": -0.319, "structure_is_from": "the Materials Project"}, {"formula": "Sc2S3", "space_group": "Fddd", "share_of_atoms": 0.25, "formation_energy_eV_per_atom": -2.215, "structure_is_from": "the Materials Project"}], "energy_above_that_mixture_meV_per_atom": 50}, "notes_on_the_results": {"notes": ["Through its 8 S, Sc shares faces with 2 Sc and 1 Sb, edges with 2 Sc and 6 Sb, and corners with 6 Sb. Through its 6 S, Sb1 shares edges with 1 Sc and 6 Sb, and corners with 2 Sc and 3 Sb (Sb–S–Sb 77 to 132°). Through its 6 S, Sb2 shares edges with 3 Sc and 4 Sb, and corners with 2 Sc and 5 Sb (Sb–S–Sb 77 to 132°). Through its 6 S, Sb3 shares a face with 1 Sc, edges with 2 Sc and 4 Sb, and corners with 2 Sc and 2 Sb (Sb–S–Sb 132°).", "The strongest bonds, judged by their lengths, form chains, and the shortest contact between those is Sb–S at 3.14 Å.", "No moments survive from a start with parallel spins.", "The band gap is direct, at a point near k = (0.14, 0, 0.09). The valence bands are as high at Γ, to within 0.01 eV. Here k is in the reciprocal axes of the conventional cell."]}, "run_times": {"relaxation_and_ground_state": ["The learned potential PET-MAD, first guess at the structure, which DFT may not use (20 atoms): 13 s on 4 vCPUs (AMD EPYC).", "r²SCAN+rVV10 single point, 2 runs (20 atoms): 12 s (20 k-points, spin-polarised) and 13 s (96 k-points) on 16 vCPUs (AMD EPYC).", "r²SCAN+rVV10 single point (20 atoms, 30 k-points): 16 s on 4 vCPUs (AMD EPYC).", "r²SCAN+rVV10 relaxation, 3 runs (20 atoms): from 10 s (90 k-points, 2 steps) to 25 s (20 k-points, 12 steps) on 16 vCPUs (AMD EPYC), summing to 54 s.", "r²SCAN+rVV10 single point with band energies, 2 runs (20 atoms, 56 k-points): 12 s (bands at 18 k-points) and 23 s (bands at 108 k-points) on 16 vCPUs (AMD EPYC).", "r²SCAN+rVV10+SOC single point with band energies (20 atoms, 30 k-points, bands at 14 k-points): 20 s on 16 vCPUs (AMD EPYC).", "Together these used 38 vCPU-minutes."]}}